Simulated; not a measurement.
{"formula": "Sr3LaMn2O8", "space_group": "Amm2", "property": "band gap", "method": {"name": "HSE06, without phonons or spin–orbit coupling", "program": "dft", "known_error": "In our tests HSE06 and r²SCAN disagreed on which magnets are half-metals, as on Co₂MnSi and Co₂FeSi, and we have no test of one spin's gap against measurement."}, "notes": ["HSE06 exaggerates a metal's splitting of the spins, and can make a half-metal of one that really has no such gap, or no moments.", "The calculation keeps the crystal's symmetry, so it could miss a gap that needs orbitals or charges to order, or atoms to pair.", "The remaining notes are on the crystal's structure and ground state.", "r²SCAN+U can choose the wrong magnetic order, or give one to a crystal that really has none."], "caution": "The crystal's structure or ground state is in some doubt; see the notes after the results.", "values": {"band_gap_eV": 0.0, "gap_of_one_spin_eV": 4.3, "sizes_of_the_largest_moments_within_atomic_spheres_μB": {"Mn": 3.1}}, "structure": {"cell": {"a": 5.479, "b": 5.481, "c": 12.339}, "sites": [["Sr", "2a", 0, 0, 0], ["Sr", "2a", 0, 0, 0.2839], ["Sr", "2b", 0.5, 0, 0.4972], ["La", "2b", 0.5, 0, 0.7806], ["Mn", "2a", 0, 0, 0.6388], ["Mn", "2b", 0.5, 0, 0.1394], ["O", "2a", 0, 0, 0.4832], ["O", "2a", 0, 0, 0.8002], ["O", "2b", 0.5, 0, 0.2986], ["O", "2b", 0.5, 0, 0.9754], ["O", "8f", 0.2545, 0.247, 0.643]], "relaxed_in": "r²SCAN+U (U = 1.7 eV on Mn)", "starting_structure": "a calculated one from the Materials Project"}, "ground_state": {"method": "r²SCAN+U", "program": "dft", "energy_above_hull_meV_per_atom": 0, "band_gap_eV": 0.0, "magnetic_order": "ferromagnetic", "kind_of_order_is_decided_in_this_method": false}, "notes_on_the_results": {"notes": ["It is a half-metal in HSE06: the minority spin has a gap of 4.30 eV, with the Fermi level about 2.5 eV above the gap's lower edge.", "In r²SCAN+U it is a half-metal too.", "The remaining notes are on the crystal's structure and ground state.", "The magnetic order is undecided, since the lowest states are too close to rank with confidence.", "The crystal comes out as a metal with its U, which suits insulators: a U favours moments, and an order of charges or orbitals that would open a gap can be missed."]}, "run_times": {"this_property": ["HSE06 single point with band energies, 2 runs (14 atoms, 90 k-points, bands at 7 k-points, spin-polarised): 78 to 79 s each on 16 vCPUs (AMD EPYC).", "PBEsol+U single point, 2 runs (14 atoms, 3×3×3 k-mesh, spin-polarised): 10 s each on 4 vCPUs (AMD EPYC).", "PBEsol+U search for the lowest filling of the orbitals (14 atoms, 3×3×3 k-mesh, spin-polarised, light settings): 18 s on 4 vCPUs (AMD EPYC).", "Together these used 44 vCPU-minutes."]}}